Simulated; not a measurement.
{"formula": "Ba6Te5S", "space_group": "C2/m", "property": "lattice thermal conductivity", "of": {"temperature_K": 300}, "method": {"name": "the phonons' Boltzmann equation with three-phonon, four-phonon and isotope scattering, and wave-like tunnelling between branches, on forces from r²SCAN+rVV10", "program": "The DFT code, phono3py 4.13 and FourPhonon 1.3, with our own scripts for the force constants", "known_error": "In our test of r²SCAN near 300 K on 44 crystals that are bonded in three dimensions, it lay typically 13% above single crystals' measured values and 50% above polycrystals', and one in ten was off by a factor of 2."}, "notes": ["Te and S are ordered here on sites with like surroundings, over which a real sample may mix them at random. The conductivity is the ordered model's. Scattering by disorder is left out, so the disordered alloy's may be several times lower, above all where it mixes unlike masses.", "The conductivity is a mean over directions, for the perfect lattice as it is at 0 K, whether or not that survives to this temperature.", "The force constants were fitted to the forces in 118 randomly displaced supercells, with Born charges found by perturbation theory with r²SCAN.", "The strongest bonds set the cubic forces' share, which says little of a loosely held atom.", "The carriers' medians are weighted by the heat that each mode carries, and that of the free path needn't be the product of the other two. These medians follow whichever modes still carry the heat, so more scattering can raise them.", "Branches are counted from the lowest at each wavevector.", "The phonons' mesh has 810 wavevectors, and a listed mode's share of the heat is that of all its equivalent wavevectors together. The modes nearest Γ also stand for the longer waves that the mesh misses, so their shares, and those of the lowest frequencies, depend on the mesh.", "Tunnelling between branches is in the conductivity, and is left out of the shares of the heat and of the medians.", "An element's sites are numbered in the order in which the structure lists them.", "Wavevectors q are in the reciprocal axes of the conventional cell. After ≡ comes the shortest equivalent one.", "The values leave out spin–orbit coupling.", "The remaining notes are on the crystal's structure and ground state.", "The gap in r²SCAN+rVV10 is typically 20 to 30% too narrow, by our tests.", "With spin–orbit coupling a gap in r²SCAN+rVV10 is usually too narrow, so it needn't be nearer the real one than the gap without."], "structure": {"cell": {"a": 8.474, "b": 14.668, "c": 8.464, "beta": 109.52}, "sites": [["Ba", "4i", 0.263, 0, 0.7421], ["Ba", "8j", 0.2398, 0.3408, 0.7417], ["Te", "2a", 0, 0, 0], ["Te", "4g", 0, 0.3294, 0], ["Te", "4h", 0, 0.1662, 0.5], ["S", "2d", 0, 0.5, 0.5]], "relaxed_in": "r²SCAN+rVV10", "starting_structure": "a calculated one from the Alexandria database"}, "values": {"conductivity_W_per_m_K": 3.2, "conductivity_by_axis_W_per_m_K": {"a": 3.4, "b": 3.0, "c": 3.4}, "principal_conductivities_W_per_m_K": [3.0, 3.1, 3.5], "isotopically_pure_conductivity_W_per_m_K": 3.2, "conductivity_in_100_nm_grains_W_per_m_K": 2.2, "conductivity_by_axis_within_one_100_nm_grain_W_per_m_K": {"a": 2.4, "b": 2.0, "c": 2.3}, "frequency_below_which_heat_is_carried_in_100_nm_grains_cm-1": {"50%": 44, "90%": 84}, "percent_of_heat_by_the_lowest_three_branches_in_100_nm_grains": 54, "lattice_thermal_diffusivity_mm2_per_s": 3.2, "isochoric_heat_capacity_MJ_per_m3_K": 0.99, "heat_carriers": {"median_free_path_nm": 35, "median_speed_km_per_s": 1.6, "median_lifetime_ps": 17, "percent_of_heat_capacity_that_carries_half_the_heat": 2.7}, "frequency_below_which_heat_is_carried_cm-1": {"50%": 35, "90%": 76}, "percent_of_heat_by_frequency_cm-1": {"0 to 10": 6, "10 to 20": 17, "20 to 30": 18, "30 to 40": 18, "40 to 50": 13, "50 to 60": 9, "60 to 70": 7, "70 to 80": 5, "80 to 90": 5, "over 90": 4}, "percent_of_heat_by_branch": {"1": 32, "2": 19, "3": 16, "4": 3, "5": 3, "6": 3, "7 to 36": 25}, "modes_that_carry_the_most_heat": [{"branch": 1, "at": "q = (0, 1/5, 0)", "equivalent_wavevectors": 2, "frequency_cm-1": 7, "speed_km_per_s": 1.6, "lifetime_ps": 690, "percent_of_heat": 2.3}, {"branch": 2, "at": "q = (1/9, 0, −1/9)", "equivalent_wavevectors": 2, "frequency_cm-1": 9, "speed_km_per_s": 1.6, "lifetime_ps": 530, "percent_of_heat": 1.7}, {"branch": 1, "at": "q = (1/9, 1/5, 0)", "equivalent_wavevectors": 4, "frequency_cm-1": 10, "speed_km_per_s": 1.7, "lifetime_ps": 250, "percent_of_heat": 1.6}, {"branch": 1, "at": "q = (1/9, 0, −1/9)", "equivalent_wavevectors": 2, "frequency_cm-1": 9, "speed_km_per_s": 1.6, "lifetime_ps": 510, "percent_of_heat": 1.6}, {"branch": 1, "at": "q = (0, 1/5, 1/9)", "equivalent_wavevectors": 4, "frequency_cm-1": 10, "speed_km_per_s": 1.7, "lifetime_ps": 250, "percent_of_heat": 1.6}, {"branch": 3, "at": "q = (1/9, 0, 0)", "equivalent_wavevectors": 2, "frequency_cm-1": 15, "speed_km_per_s": 3.1, "lifetime_ps": 130, "percent_of_heat": 1.6}, {"branch": 3, "at": "q = (0, 0, 1/9)", "equivalent_wavevectors": 2, "frequency_cm-1": 15, "speed_km_per_s": 3.2, "lifetime_ps": 120, "percent_of_heat": 1.6}, {"branch": 1, "at": "q = (1/9, 1/5, 1/9)", "equivalent_wavevectors": 4, "frequency_cm-1": 14, "speed_km_per_s": 1.5, "lifetime_ps": 230, "percent_of_heat": 0.9}], "heat_capacity_weighted_anharmonic_linewidth_percent_of_frequency": 1.8, "cubic_forces_at_classical_thermal_displacements_percent_of_harmonic": 20, "four_phonon_percent_of_heat_carrying_phonons_scattering": 11, "tunnelling_percent_of_conductivity": 7}, "ground_state": {"method": "r²SCAN+rVV10", "program": "dft", "energy_above_hull_meV_per_atom": 23, "magnetic_order": "none"}, "notes_on_the_results": {"notes": ["The direction of the lowest principal value lies along b.", "The conductivity would be 14% higher without four-phonon scattering, and 1% lower in the relaxation-time approximation.", "Our own correction for the longest sound waves, which phono3py's mesh samples poorly, gives 7% of the conductivity.", "The grains' walls are taken to scatter every phonon. The conductivity in grains includes 0.23 W/(m K) of tunnelling, which was calculated again with the walls' scattering added to the modes' widths. The values by axis within one grain include tunnelling.", "Tunnelling isn't calculated again for the mean values without four-phonon scattering and with one isotope of each element, but is held at 0.23 W/(m K).", "By the fitted force constants, the lowest optical mode at Γ is 54 cm⁻¹, with 71% of its kinetic energy on Ba (66% on Ba2) and 29% on Te (22% on Te2); and the lowest mode of the waves that double the cell, at the zone-boundary point q = (1, 0, 0) ≡ (0, 1, 0), is 34 cm⁻¹, with 50% of its kinetic energy on Te (25% on Te3 and 25% on Te2) and 50% on Ba (50% on Ba2). Under 40 cm⁻¹ the fit can be off by tens of cm⁻¹, and can hide a weak instability. A mode can be low because its atoms are heavy, so these shares needn't show which atom is held most loosely.", "A separate calculation of its harmonic spectrum, by frozen waves, found no imaginary mode at its own wavevectors."]}, "run_times": {"this_property": ["Drawing of randomly displaced supercells: 1 s on 4 vCPUs (AMD EPYC).", "r²SCAN+rVV10 single point, 122 runs: from 8 s (36 atoms, 4 k-points) to 51 s (60 atoms, 12 k-points) on 16 vCPUs (AMD EPYC), summing to 33 min.", "r²SCAN DFPT permittivity and Born charges with their ground state (12 atoms, 36 k-points, further k-points of its own for the field's response): 52 s on 16 vCPUs (AMD EPYC).", "phono3py and FourPhonon, phonon Boltzmann transport with three-phonon scattering and randomly sampled four-phonon processes, after a fit of force constants to given forces (12 atoms, 810 three-phonon q-points): 6.2 min on 16 vCPUs (AMD EPYC).", "Together these used 11 vCPU-hours."]}}